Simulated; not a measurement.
{"material": "AlN with Zn on 8.33% of the cation sites and Hf on 8.33% of the cation sites, as a (0001) film at +2% biaxial strain", "series": ["AlN with 4 X on cation sites and 4 Hf on cation sites, in a cell of 48 formula units, as a film at +2% strain: the element X changes", "AlN with 4 Zn on cation sites and 4 X on cation sites, in a cell of 48 formula units, as a film at +2% strain: the element X changes", "AlN with 4 Zn on cation sites and 4 Hf on cation sites, in a cell of 48 formula units, as a film: the strain changes", "AlN with n Zn on cation sites and n Hf on cation sites, in a cell of 48 formula units, as a film at +2% strain: the number n changes"], "method": "Plane-wave PAW DFT in our DFT code, with static nuclei, in a neutral periodic cell of 48 formula units, Al40Zn4Hf4N48. Structures were searched with the learned potential PET-MAD, which also proposed the steps, and relaxed on r²SCAN+rVV10's forces at the k-point (¼, ¼, ¼). Values in r²SCAN, PBEsol and LDA are each relaxed again in that functional, on its own lattice, and HSE06's are single points on the r²SCAN+rVV10 structures. Energies, gaps and charges are taken on four k-points that include Γ, after a search for lower electronic states, which also tries spin in the main method, and in the others if the gap is narrow. A gap is between the last filled and the first empty level there, a defect's included. The smooth cutoff is centred at 570 eV, or 510 eV in HSE06. The film is a bulk cell with no surfaces, whose plane is held at this strain from the same composition's stress-free wurtzite phase (positive is tensile). Its height is free. The cations are in one fixed quasi-random arrangement. Coordinations are Hoppe's effective ones, with their weighted bond lengths. The dopants' and vacancies' sites aren't searched again in the reversed state, so it can differ in energy. Uniform reversal is a climbing elastic band on which the columns of atoms along c are held in step. The atoms are otherwise free. A barrier is its top over the starting state. That top wasn't tested for a second unstable direction, so a lower way may lie beside it. The polarisation is half the charge that a reversal moves along c, by Berry phases. Those phases, and the images' and the reversed state's energies, are at (¼, ¼, ¼). The steepest slope is the field along c at which the band's own path would run downhill throughout. Nothing is relaxed in a field, so it only estimates the intrinsic coercive field. Real films switch by nuclei and moving walls, at lower fields. The free path holds no atoms, and its barrier depends on the cell's size. It was searched with PET-MAD, on which its way between the saddles rests. The other methods have only the saddle that is highest in the main one.", "known_errors": ["The checks against measurements give mean differences, for r²SCAN+rVV10 unless another method is named. Our marks were set beforehand. A value's is in brackets, and changes between compositions or stresses have to be within 50% of their size, with 80% going the right way.", "The polarisation, against the remanent one of AlScN, AlBN, AlYN, AlGdN, GaScN and ZnMgO films: 7% off on 15 values (mark 10%); the changes are 37% off; 6 of 6 go the right way. This met our marks.", "The steepest slope of a uniform reversal's energy against its polarisation, in stress-free cells, against alloy films' coercive fields: 4.0 times as large on 9 values (mark 50%). This missed our marks. In clamped AlScN it's 6 times. Films switch by nuclei and moving walls.", "That slope's relative changes, against those of coercive fields: the changes are 39% off; 12 of 14 go the right way. This met our marks.", "Barriers have no measured values. Other dopants weren't checked, nor the effects of vacancies.", "VASP's r²SCAN+rVV10 differs by 1% on 6 barriers (of 228 meV per formula unit on average).", "In undoped crystals, on 24 barriers (of 409 meV per formula unit on average), the differences from the RPA are 3% for r²SCAN+rVV10, 4% for r²SCAN, 8% for PBEsol, 4% for LDA and 2% for HSE06.", "The free path is searched twice, the second time harder, and the lower sound one is kept. ", "Our DFT code warns that the Berry phases' mesh is coarse, but 2×2×4 k-points changed 7 polarisations by 0.2% at most.", "Another quasi-random arrangement of the dopants changed 12 uniform barriers by 4% on average, and 19 meV per formula unit at most."], "starting_state": {"r²SCAN+rVV10": {"a_A": 3.225, "c_A": 4.931, "c_over_a": 1.529, "mean_u": 0.3923, "least_and_most_buckling_of_a_column_A": [0.29, 0.6], "volume_per_cation_site_A3": 22.2, "by_element": {"Al": {"coordination": 4.0, "bond_A": 1.911, "bader_charge_e": 2.5}, "Zn": {"coordination": 3.9, "bond_A": 2.058, "bader_charge_e": 1.09}, "Hf": {"coordination": 4.1, "bond_A": 2.055, "bader_charge_e": 2.35}, "N": {"coordination": 3.9, "bond_A": 1.93, "bader_charge_e": -2.37}}, "mean_stress_in_the_plane_GPa": 7.8}, "gap_eV": {"r²SCAN+rVV10": 2.88, "HSE06": 3.7}}, "uniform_reversal": {"by the layered hexagonal structure": {"motion": "Each buckled layer flattens, and buckles the other way.", "barrier_meV_per_formula_unit": {"r²SCAN+rVV10": 228.7, "r²SCAN": 236.0, "PBEsol": 197.7, "LDA": 199.5, "HSE06": 231.1}, "polarisation_uC_per_cm2": {"r²SCAN+rVV10": 115.2, "r²SCAN": 115.4, "PBEsol": 113.6, "LDA": 115.2}, "steepest_slope_as_a_field_there_and_back_MV_per_cm": {"r²SCAN+rVV10": [22.9, 23.1], "r²SCAN": [23.5, 23.7], "PBEsol": [20.1, 20.2], "LDA": [20.5, 20.8]}, "reversed_state's_energy_meV_per_formula_unit": {"r²SCAN+rVV10": -0.4, "r²SCAN": -0.1, "PBEsol": -0.7, "LDA": -1.2}, "r²SCAN+rVV10": {"anions'_mean_travel_against_the_cations_A": 1.056, "effective_charge_of_an_anion_over_that_travel_e": -3.02, "images": {"charge_switched_uC_per_cm2": [0.0, 8.2, 19.6, 35.8, 56.5, 82.4, 115.6, 146.8, 173.1, 194.3, 210.5, 222.1, 230.4], "energy_meV_per_formula_unit": [0.0, 12.5, 46.4, 97.2, 153.2, 204.0, 228.7, 206.6, 156.0, 98.3, 47.0, 12.5, -0.4], "largest_force_left_eV_per_A": 0.03}}, "top": {"r²SCAN+rVV10": {"a_A": 3.225, "c_A": 4.413, "c_over_a": 1.369, "mean_u": 0.4997, "least_and_most_buckling_of_a_column_A": [0.0, 0.04], "volume_per_cation_site_A3": 19.87, "by_element": {"Al": {"coordination": 3.8, "bond_A": 1.88, "bader_charge_e": 2.52}, "Zn": {"coordination": 3.9, "bond_A": 1.998, "bader_charge_e": 1.13}, "Hf": {"coordination": 4.4, "bond_A": 2.034, "bader_charge_e": 2.34}, "N": {"coordination": 3.8, "bond_A": 1.897, "bader_charge_e": -2.39}}, "mean_stress_in_the_plane_GPa": -16.3}, "gap_eV": {"r²SCAN+rVV10": 2.57, "HSE06": 3.33}}}}, "lowest_free_path_found": {"search": "PET-MAD relaxed 10 paths, towards 1 reversed state. The one that was kept, by its r²SCAN+rVV10 top, began as the route by the layered hexagonal structure, taken by single columns. It has 17 high summits in PET-MAD, of which r²SCAN+rVV10 refined 1.", "barrier_meV_per_formula_unit": {"r²SCAN+rVV10": 71.5, "r²SCAN": 69.6, "PBEsol": 68.5, "LDA": 70.6, "HSE06": 69.7}, "r²SCAN+rVV10": {"barrier_eV_per_cell": 3.43, "barrier_over_the_lowest_uniform_one": 0.31, "columns_at_the_top": {"under a fifth of the way": 10, "on their way": 1, "over four fifths of the way": 13}}, "top": {"r²SCAN+rVV10": {"a_A": 3.225, "c_A": 4.942, "c_over_a": 1.533, "mean_u": 0.5167, "least_and_most_buckling_of_a_column_A": [-0.59, 0.62], "volume_per_cation_site_A3": 22.25, "by_element": {"Al": {"coordination": 3.9, "bond_A": 1.904, "bader_charge_e": 2.5}, "Zn": {"coordination": 3.8, "bond_A": 2.044, "bader_charge_e": 1.08}, "Hf": {"coordination": 4.1, "bond_A": 2.067, "bader_charge_e": 2.36}, "N": {"coordination": 3.9, "bond_A": 1.922, "bader_charge_e": -2.37}}, "mean_stress_in_the_plane_GPa": 5.5}, "gap_eV": {"r²SCAN+rVV10": 2.83, "HSE06": 3.64}}}, "changes": {"from": "AlN with Zn on 8.33% of the cation sites and Hf on 8.33% of the cation sites, as a (0001) film at 0% biaxial strain", "the barrier to uniform reversal by the layered hexagonal structure, in meV per formula unit": {"r²SCAN+rVV10": -129.9, "r²SCAN": -127.1, "PBEsol": -125.6, "LDA": -131.3, "HSE06": -127.5, "methods_agree_on_the_sign": "yes"}, "the barrier on the lowest free path found, in meV per formula unit": {"r²SCAN+rVV10": -11.6, "r²SCAN": -10.4, "PBEsol": -12.3, "LDA": -13.3, "HSE06": -10.4, "methods_agree_on_the_sign": "yes"}, "the polarisation that reverses by the layered hexagonal structure, in μC/cm²": {"r²SCAN+rVV10": -10.5, "r²SCAN": -10.1, "PBEsol": -10.9, "LDA": -11.3, "methods_agree_on_the_sign": "yes"}}, "r²SCAN+rVV10_structure_at_the_top_by_the_layered_hexagonal_structure": {"cell_A": [[9.674, 0.0, 0.0], [0.0, 11.171, 0.0], [0.0, 0.0, 8.826]], "fractional_positions": {"Al": "0.0022 0.9994 0.9713; 0.1663 0.2456 0.9726; 0.0008 0.1627 0.2216; 0.1660 0.4113 0.2120; 0.9963 0.9996 0.4746; 0.1614 0.2462 0.4734; 0.0003 0.1645 0.7243; 0.1614 0.4095 0.7358; 0.0023 0.5029 0.9625; 0.1650 0.7561 0.9530; 0.0036 0.6722 0.2218; 0.1661 0.9243 0.2290; 0.9995 0.5020 0.4850; 0.1627 0.7558 0.4915; 0.9998 0.6673 0.7243; 0.1664 0.9238 0.7168; 0.3310 0.0022 0.9716; 0.4984 0.2469 0.9656; 0.3322 0.1676 0.2275; 0.4982 0.4045 0.2161; 0.5055 0.2437 0.4789; 0.3314 0.1653 0.7173; 0.3344 0.4960 0.9647; 0.4979 0.7542 0.9483; 0.4981 0.9292 0.2230; 0.5008 0.7574 0.4969; 0.5003 0.9254 0.7231; 0.8343 0.2468 0.9608; 0.6651 0.1608 0.2147; 0.6701 0.9994 0.4744; 0.8323 0.2453 0.4855; 0.6673 0.1619 0.7304; 0.8365 0.4148 0.7246; 0.6638 0.4983 0.9525; 0.8373 0.7513 0.9606; 0.8355 0.9216 0.2159; 0.6689 0.4983 0.4942; 0.8371 0.7535 0.4860; 0.6699 0.6693 0.7235; 0.8334 0.9198 0.7300", "Zn": "0.3337 0.0030 0.4732; 0.5035 0.4078 0.7297; 0.3314 0.6684 0.7255; 0.6658 0.9980 0.9723", "Hf": "0.3275 0.6696 0.2178; 0.3351 0.4936 0.4912; 0.8366 0.4130 0.2227; 0.6668 0.6721 0.2231", "N": "0.0000 0.0019 0.2221; 0.1620 0.2486 0.2212; 0.9972 0.1651 0.4753; 0.1526 0.4101 0.4738; 0.9984 0.0017 0.7239; 0.1638 0.2474 0.7249; 0.9992 0.1661 0.9707; 0.1643 0.4145 0.9728; 0.0132 0.5087 0.2216; 0.1559 0.7615 0.2226; 0.0003 0.6656 0.4783; 0.1580 0.9169 0.4747; 0.0004 0.4998 0.7262; 0.1577 0.7571 0.7223; 0.0018 0.6667 0.9678; 0.1653 0.9180 0.9714; 0.3303 0.0044 0.2090; 0.5012 0.2422 0.2219; 0.3315 0.1793 0.4720; 0.5152 0.4091 0.4598; 0.3313 0.0022 0.7360; 0.5008 0.2374 0.7228; 0.3316 0.1699 0.9732; 0.5008 0.4154 0.9844; 0.3322 0.4867 0.2204; 0.4976 0.7666 0.2230; 0.3331 0.6755 0.4671; 0.5062 0.9166 0.4763; 0.3250 0.4923 0.7272; 0.5088 0.7550 0.7226; 0.3320 0.6652 0.9765; 0.4918 0.9141 0.9698; 0.6691 0.9987 0.2364; 0.8338 0.2376 0.2223; 0.6706 0.1659 0.4742; 0.8354 0.4158 0.4771; 0.6703 0.9996 0.7102; 0.8344 0.2503 0.7242; 0.6682 0.1741 0.9711; 0.8352 0.4172 0.9705; 0.6561 0.4945 0.2224; 0.8452 0.7564 0.2233; 0.6676 0.6661 0.4772; 0.8357 0.9148 0.4741; 0.6762 0.5039 0.7246; 0.8346 0.7507 0.7235; 0.6668 0.6667 0.9692; 0.8422 0.9125 0.9719"}}, "run_times": ["one route's r²SCAN+rVV10 relaxations and elastic bands in our DFT code, with starts and steps from PET-MAD (96 atoms): 826 s on 8 vCPUs (AMD EPYC 9755).", "a search for paths with PET-MAD, and its r²SCAN+rVV10 saddles in our DFT code, 2 runs (96 atoms): 2,713 to 5,410 s each on 16 vCPUs (AMD EPYC 9755, Intel Xeon 6975P-C).", "r²SCAN+rVV10 single points in our DFT code, with a search for lower electronic states and Bader charges (96 atoms): 420 s on 8 vCPUs (AMD EPYC 9755).", "the phases, bands and saddle relaxed again in r²SCAN, in our DFT code, with steps from PET-MAD (96 atoms): 396 s on 8 vCPUs (AMD EPYC 9755).", "r²SCAN single points in our DFT code, with a search for lower electronic states (96 atoms): 260 s on 8 vCPUs (AMD EPYC 9755).", "the phases, bands and saddle relaxed again in PBEsol, in our DFT code, with steps from PET-MAD (96 atoms): 260 s on 8 vCPUs (AMD EPYC 9755).", "PBEsol single points in our DFT code, with a search for lower electronic states (96 atoms): 59 s on 8 vCPUs (AMD EPYC 9755).", "the phases, bands and saddle relaxed again in LDA, in our DFT code, with steps from PET-MAD (96 atoms): 269 s on 8 vCPUs (AMD EPYC 9755).", "LDA single points in our DFT code, with a search for lower electronic states (96 atoms): 50 s on 8 vCPUs (AMD EPYC 9755).", "HSE06 single points in our DFT code, with a search for lower electronic states (96 atoms): 26 s on one H100.", "r²SCAN+rVV10 single points in our DFT code, with a search for lower electronic states and Berry phases (96 atoms): 504 s on 8 vCPUs (AMD EPYC 9755).", "r²SCAN single points in our DFT code, with a search for lower electronic states and Berry phases (96 atoms): 377 s on 8 vCPUs (AMD EPYC 9755).", "PBEsol single points in our DFT code, with a search for lower electronic states and Berry phases (96 atoms): 105 s on 8 vCPUs (AMD EPYC 9755).", "LDA single points in our DFT code, with a search for lower electronic states and Berry phases (96 atoms): 81 s on 8 vCPUs (AMD EPYC 9755)."]}